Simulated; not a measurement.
{"formula": "Ba3CaBi2O9", "space_group": "Immm", "property": "spin–orbit splittings at the band edges", "method": {"name": "r²SCAN with spin–orbit coupling", "program": "dft", "known_error": "In our tests on 11 semiconductors with no atom heavier than tellurium, r²SCAN's split-off energies were typically 5% under the measured ones (in Carrier and Wei, arXiv:cond-mat/0403409), while its gaps are usually too narrow, and its spin splittings have had only one test against measurement (Sakano et al., arXiv:1205.3005)."}, "notes": ["The bands, and so the gap, were made self-consistent with spin–orbit coupling, with no atom moved.", "The crystal has an inversion, which with time reversal keeps every level twofold, so no band's spins are split."], "values": {"r²SCAN_gap_without_the_coupling_eV": 1.02, "r²SCAN_gap_with_the_coupling_eV": 1.06, "valence_top_at": "Γ", "conduction_bottom_at": "Γ", "valence_spin_splitting_meV": 0, "valence_spin_splitting_coefficient_α_eV_Å": 0, "conduction_spin_splitting_meV": 0, "conduction_spin_splitting_coefficient_α_eV_Å": 0}, "structure": {"cell": {"a": 6.078, "b": 8.56, "c": 18.268}, "sites": [["Ba", "4g", 0, 0.2411, 0], ["Ba", "8l", 0, 0.2528, 0.3316], ["Ca", "4i", 0, 0, 0.1666], ["Bi", "2b", 0, 0.5, 0.5], ["Bi", "2c", 0.5, 0.5, 0], ["Bi", "4j", 0.5, 0, 0.3332], ["O", "4h", 0, 0.2444, 0.5], ["O", "8l", 0, 0.2631, 0.1591], ["O", "8m", 0.2452, 0, 0.4193], ["O", "8m", 0.2555, 0, 0.2555], ["O", "8m", 0.2624, 0, 0.0793]], "relaxed_in": "r²SCAN", "starting_structure": "a calculated one from the Materials Project"}, "ground_state": {"method": "r²SCAN", "program": "dft", "energy_above_hull_meV_per_atom": 0, "magnetic_order": "none"}, "notes_on_the_results": {"notes": ["Without the coupling, neither edge is a threefold level that lies clear of the other bands, so no split-off energy is given.", "The remaining notes are on the crystal's structure and ground state.", "At its size, the gap in r²SCAN is typically 20 to 40% too narrow, by our tests, and can be under half the real one."]}, "run_times": {"this_property": ["r²SCAN+SOC single point with band energies (30 atoms, 24 k-points, with a search for the band edges over many further k-points): 42 s on 16 vCPUs (AMD EPYC)."]}}